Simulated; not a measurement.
{"material": "amorphous SiO₂/largely crystalline HfO₂ with an oxide layer of 50% B and 50% Ca, at 10.9×10¹⁴ cations/cm²", "family": "thinner and thicker dipole layers between amorphous silica and largely crystalline hafnia", "design": {"dopant": "B", "codopant": "Ca", "share": 50, "cations": 12}, "added_cations_1e14_per_cm2": {"B": 5.44, "Ca": 5.44}, "method": "Learned potentials made this structure. NEP89 quenched the two films, and PET-MAD relaxed them, and then, with every mass set to 25 u, melted the middle of the stack at 5000 K, held it at 3200 K for 4.5 ps, cooled it to 1400 K in 9 ps and then to 100 K, and relaxed it. r²SCAN at 500 eV (PAW, Γ point, dipole correction) then relaxed it for up to 12 steps, towards 0.12 eV/Å. Atoms tagged 0 stayed where the potentials put them, and those tagged 2 moved as one body. The undoped stacks' and crystalline oxides' values were calculated beforehand in the DFT code, with the same PAW files. A threshold shift is the vacuum step of a blank, which is the same stack with a layer of HfO₂, less this stack's. The blank's layer has as many cations as this one. What HSE06 adds to the blank is taken from a blank with eight. No cell was tested for whether bonds still join the silica to the hafnia.", "check_against_measurements": "At this dose the method failed its check. With La, Al and Y, mean shifts from the blank were 0.37 V off, where predicting no shift gives 0.29, though the three came out in the measured order. From the stack with no layer, which wasn't the check's zero, they were 0.20 V off. The measured values were interpolated or scaled from other doses, and the other elements and quantities are unchecked at this one. No measured shift was compared for B. No measured shift was compared for Ca.", "limits": "There is no silicon channel, gate metal or fixed charge, and the layer was put at the interface by hand. The potentials have no explicit long-range electrostatics. PET-MAD's energies favour large dipoles more than r²SCAN's do, so it probably exaggerates differences between layers. The slab's free faces can set its gap. The melt's height is fixed by an assumed volume for each oxide, which the added thickness mostly repeats.", "note": "This is one small glass. Its step scatters from glass to glass by 0.6 to 1.2 V, depending on the layer, so only the mean of many is a prediction. A state's shares are as the DFT code divides it among the atoms, and another division would give other shares.", "zero_of_the_shifts": "The blank only adds HfO₂ to HfO₂, which should shift nothing, yet its vacuum step lies 0.41 ± 0.05 V from that of the stack with no layer, for an unknown cause. So the zero of these shifts is unsure by about that much, and those from the blank were mostly more negative than the measured ones.", "threshold_shift_of_all_cells_V": {"mean": -0.853, "standard_error": 0.074, "cells": 128, "mean_from_the_stack_with_no_layer": -0.443}, "r2SCAN": {"vacuum_step_hafnia_less_silica_eV": -0.745, "slab_gap_eV": 4.267, "highest_filled_state_shares": {"Si": 0.0, "O": 0.93, "Hf": 0.01, "Ca": 0.04, "B": 0.02}, "lowest_empty_state_shares": {"Si": 0.0, "O": 0.41, "Hf": 0.56, "Ca": 0.02, "B": 0.01}, "threshold_shift_V": -0.981, "largest_force_left_eV_per_angstrom": 0.095, "dopants": {"B": {"effective_coordination_number": 2.94, "oxygen_bond_angstrom": 1.379, "share_of_its_oxygens_on_Si": 0.29, "share_of_its_oxygens_on_Hf": 0.35}, "Ca": {"effective_coordination_number": 4.6, "oxygen_bond_angstrom": 2.333, "share_of_its_oxygens_on_Si": 0.24, "share_of_its_oxygens_on_Hf": 0.52}}, "Si_O_Si_bridges": 44, "oxygens_on_one_Si": 8, "O_O_bonds": 0}, "structure_from_the_learned_potentials": {"cell_angstrom": [10.5, 10.5, 30.0], "elements": "Si Si O O O O Si Si O Si Si Si O O Si O O O O O Si Si Si O Si Si O O Si Si O Si O O O O O Si Si O O O O O O O O O O O Si O Si O O O Si O O O Si O O O O O O O O Si Si O O O O O O O O Hf Hf O Hf Hf O O Hf O O Hf Hf O O O Hf O O O O O O O Hf O O Hf Hf Hf Hf O O Hf Hf O O O Hf Hf O O O O O O Hf O O Hf Hf O O O O Hf O O Hf O O O Hf O Hf O Ca Ca O O B O O Ca B O B O Ca B Ca O O O B O O O O B Ca O O", "tags": "010100010111011111010101011000001110111100011011101101011010000110011010122222112222222112211212121211111112222112212221112122121212211111221111111111111111111111111111111", "positions_angstrom": [[0.085, 1.847, 6.49], [1.039, 8.148, 9.505], [5.733, 1.923, 9.153], [1.588, 3.503, 11.817], [9.48, 2.924, 5.859], [9.494, 8.159, 6.43], [8.336, 3.964, 6.486], [0.839, 9.588, 14.157], [6.788, 7.422, 6.2], [2.758, 2.508, 11.338], [6.868, 1.864, 10.284], [2.186, 10.145, 11.567], [6.843, 3.628, 5.911], [3.692, 7.17, 12.317], [4.467, 8.256, 11.392], [3.808, 2.18, 12.55], [5.852, 8.654, 12.099], [8.708, 7.143, 13.146], [8.656, 5.58, 6.382], [5.508, 7.912, 18.979], [0.212, 9.227, 6.781], [10.439, 3.52, 11.755], [4.4, 2.756, 8.758], [9.674, 2.538, 12.704], [8.275, 7.118, 6.862], [8.773, 7.284, 9.952], [1.267, 9.018, 10.847], [4.267, 8.167, 5.419], [3.259, 9.254, 6.169], [3.869, 7.798, 8.537], [1.657, 8.867, 6.058], [5.261, 3.991, 6.172], [7.079, 1.551, 16.078], [8.133, 6.055, 10.808], [1.968, 10.215, 13.162], [4.216, 2.88, 5.547], [3.692, 9.661, 11.273], [6.325, 10.144, 12.521], [6.311, 3.959, 12.46], [3.584, 3.167, 10.097], [1.594, 2.156, 5.941], [10.28, 0.24, 6.294], [2.362, 7.375, 8.965], [4.769, 7.784, 9.877], [2.049, 1.11, 10.9], [8.092, 7.309, 8.482], [8.323, 1.635, 9.63], [10.163, 9.255, 13.095], [6.714, 3.304, 11.043], [3.715, 9.208, 7.74], [8.632, 5.74, 12.321], [8.609, 8.591, 10.948], [5.203, 6.975, 6.098], [7.643, 4.69, 13.058], [8.313, 3.641, 8.066], [7.718, 9.75, 13.251], [8.77, 8.697, 12.583], [0.012, 2.103, 8.092], [10.377, 7.054, 9.784], [4.516, 6.73, 7.538], [3.172, 1.799, 6.218], [5.078, 5.465, 5.472], [3.427, 1.845, 7.829], [10.137, 5.12, 12.257], [10.007, 3.548, 10.177], [3.462, 0.288, 5.662], [4.916, 3.97, 7.785], [5.243, 0.448, 13.438], [6.585, 0.62, 11.265], [9.313, 2.744, 8.96], [4.22, 6.019, 13.383], [0.502, 9.185, 8.4], [2.366, 2.443, 17.09], [4.375, 4.279, 22.768], [1.898, 2.524, 24.526], [4.707, 6.029, 24.58], [9.957, 2.522, 24.581], [1.898, 6.026, 24.527], [3.0, 0.572, 18.942], [9.464, 6.21, 19.147], [3.264, 9.526, 23.053], [7.147, 9.527, 24.525], [5.852, 7.775, 24.155], [0.601, 4.271, 24.156], [4.375, 0.777, 22.769], [1.847, 7.776, 22.567], [0.6, 7.772, 24.154], [9.484, 5.936, 17.149], [8.206, 0.782, 18.967], [0.603, 0.772, 24.156], [8.515, 9.525, 23.053], [0.564, 5.819, 20.295], [5.696, 6.058, 20.78], [9.627, 0.773, 22.768], [4.166, 2.265, 18.621], [7.097, 7.772, 22.568], [1.233, 5.594, 16.37], [1.898, 9.524, 24.526], [0.295, 7.862, 18.804], [7.149, 6.028, 24.528], [8.158, 2.502, 20.923], [2.99, 9.488, 20.973], [6.91, 4.382, 20.313], [6.104, 5.086, 18.557], [5.728, 2.65, 20.016], [1.626, 7.708, 20.448], [1.857, 4.156, 20.354], [3.264, 6.028, 23.053], [5.85, 0.775, 24.156], [4.706, 9.525, 24.58], [7.145, 2.524, 24.525], [4.301, 9.49, 19.424], [9.591, 9.563, 19.255], [9.958, 6.023, 24.578], [1.847, 4.275, 22.57], [2.978, 7.854, 18.928], [8.514, 2.522, 23.054], [8.515, 6.023, 23.053], [4.704, 2.528, 24.581], [8.262, 9.531, 20.889], [3.016, 2.455, 20.796], [6.082, 7.966, 16.287], [9.625, 4.271, 22.769], [0.239, 0.754, 19.137], [3.264, 2.527, 23.053], [7.097, 0.774, 22.569], [0.51, 9.43, 20.753], [5.85, 4.276, 24.157], [9.549, 2.43, 19.367], [7.095, 4.277, 22.57], [8.249, 6.121, 20.858], [1.847, 0.777, 22.568], [9.626, 7.774, 22.766], [6.876, 7.826, 20.495], [6.859, 3.877, 15.827], [3.015, 6.006, 20.844], [6.801, 0.857, 20.398], [3.383, 4.287, 18.867], [4.376, 7.777, 22.766], [9.957, 9.523, 24.58], [1.662, 0.756, 20.517], [9.899, 4.766, 15.131], [4.445, 6.119, 19.124], [5.719, 9.611, 20.852], [8.665, 2.884, 14.699], [1.762, 7.657, 16.977], [1.297, 8.234, 14.877], [0.418, 0.269, 15.212], [1.089, 2.577, 17.444], [0.454, 2.618, 20.813], [5.096, 6.711, 14.567], [0.972, 6.074, 13.958], [10.334, 0.494, 16.439], [3.009, 5.222, 14.035], [6.358, 2.694, 16.277], [8.224, 7.877, 18.9], [3.275, 4.384, 16.174], [5.079, 7.149, 15.919], [7.069, 10.05, 16.945], [0.709, 3.458, 18.464], [9.639, 10.027, 17.09], [10.44, 1.863, 16.901], [4.965, 1.766, 13.141], [5.156, 5.065, 12.432], [4.198, 6.503, 16.811], [5.521, 0.457, 18.657], [5.076, 2.696, 16.907], [10.374, 5.359, 16.244], [7.224, 5.81, 16.683], [5.946, 2.695, 13.427], [8.608, 4.268, 19.084]]}, "structure_after_r2SCAN": {"cell_angstrom": [10.5, 10.5, 30.0], "elements": "Si Si O O O O Si Si O Si Si Si O O Si O O O O O Si Si Si O Si Si O O Si Si O Si O O O O O Si Si O O O O O O O O O O O Si O Si O O O Si O O O Si O O O O O O O O Si Si O O O O O O O O Hf Hf O Hf Hf O O Hf O O Hf Hf O O O Hf O O O O O O O Hf O O Hf Hf Hf Hf O O Hf Hf O O O Hf Hf O O O O O O Hf O O Hf Hf O O O O Hf O O Hf O O O Hf O Hf O Ca Ca O O B O O Ca B O B O Ca B Ca O O O B O O O O B Ca O O", "tags": "010100010111011111010101011000001110111100011011101101011010000110011010122222112222222112211212121211111112222112212221112122121212211111221111111111111111111111111111111", "positions_angstrom": [[0.085, 1.847, 6.49], [1.04, 8.142, 9.494], [5.733, 1.923, 9.153], [1.63, 3.541, 11.797], [9.48, 2.924, 5.859], [9.494, 8.159, 6.43], [8.336, 3.964, 6.486], [0.976, 9.557, 14.086], [6.788, 7.422, 6.2], [2.772, 2.515, 11.314], [6.889, 1.862, 10.264], [2.229, 10.158, 11.477], [6.843, 3.628, 5.911], [3.74, 7.206, 12.274], [4.506, 8.294, 11.34], [3.817, 2.143, 12.504], [5.877, 8.696, 12.066], [8.729, 7.156, 13.142], [8.656, 5.58, 6.382], [5.805, 7.906, 18.856], [0.212, 9.227, 6.781], [10.482, 3.551, 11.716], [4.4, 2.756, 8.758], [9.746, 2.544, 12.654], [8.275, 7.118, 6.862], [8.786, 7.286, 9.947], [1.282, 9.019, 10.823], [4.267, 8.167, 5.419], [3.259, 9.254, 6.169], [3.869, 7.798, 8.537], [1.657, 8.867, 6.058], [5.261, 3.991, 6.172], [7.306, 1.636, 15.951], [8.157, 6.062, 10.81], [2.074, 10.183, 13.071], [4.216, 2.88, 5.547], [3.731, 9.691, 11.134], [6.37, 10.167, 12.513], [6.393, 3.983, 12.425], [3.599, 3.191, 10.088], [1.594, 2.156, 5.941], [10.28, 0.24, 6.294], [2.362, 7.375, 8.965], [4.809, 7.773, 9.845], [2.045, 1.135, 10.845], [8.092, 7.309, 8.482], [8.338, 1.618, 9.606], [10.216, 9.256, 13.11], [6.785, 3.298, 11.024], [3.715, 9.208, 7.74], [8.69, 5.756, 12.314], [8.658, 8.597, 10.945], [5.203, 6.975, 6.098], [7.742, 4.665, 13.04], [8.313, 3.641, 8.066], [7.763, 9.758, 13.237], [8.825, 8.707, 12.58], [0.012, 2.103, 8.092], [10.387, 7.04, 9.762], [4.516, 6.73, 7.538], [3.172, 1.799, 6.218], [5.078, 5.465, 5.472], [3.427, 1.845, 7.829], [10.198, 5.152, 12.21], [10.024, 3.57, 10.149], [3.462, 0.288, 5.662], [4.916, 3.97, 7.785], [5.304, 0.487, 13.429], [6.622, 0.627, 11.25], [9.313, 2.744, 8.96], [4.384, 6.073, 13.3], [0.502, 9.185, 8.4], [2.609, 2.41, 16.951], [4.678, 4.282, 22.618], [2.202, 2.527, 24.376], [5.011, 6.032, 24.43], [10.261, 2.525, 24.43], [2.202, 6.03, 24.376], [3.289, 0.571, 18.812], [9.76, 6.205, 18.994], [3.568, 9.529, 22.903], [7.451, 9.531, 24.374], [6.156, 7.778, 24.004], [0.904, 4.274, 24.005], [4.678, 0.78, 22.619], [2.15, 7.78, 22.417], [0.903, 7.776, 24.004], [9.71, 5.935, 16.994], [8.486, 0.787, 18.831], [0.907, 0.775, 24.006], [8.819, 9.528, 22.902], [0.866, 5.821, 20.137], [5.992, 6.054, 20.662], [9.931, 0.777, 22.618], [4.451, 2.263, 18.524], [7.401, 7.776, 22.417], [1.478, 5.604, 16.269], [2.202, 9.527, 24.376], [0.591, 7.857, 18.644], [7.452, 6.031, 24.377], [8.451, 2.499, 20.781], [3.285, 9.486, 20.824], [7.211, 4.385, 20.175], [6.388, 5.094, 18.431], [6.019, 2.664, 19.892], [1.921, 7.712, 20.3], [2.139, 4.163, 20.207], [3.567, 6.032, 22.903], [6.153, 0.778, 24.005], [5.01, 9.528, 24.43], [7.448, 2.527, 24.374], [4.604, 9.494, 19.286], [9.877, 9.556, 19.106], [10.261, 6.026, 24.428], [2.151, 4.279, 22.42], [3.275, 7.857, 18.791], [8.818, 2.525, 22.904], [8.818, 6.026, 22.902], [5.008, 2.532, 24.431], [8.56, 9.53, 20.736], [3.316, 2.464, 20.623], [6.284, 8.057, 16.151], [9.928, 4.274, 22.619], [0.532, 0.746, 18.983], [3.568, 2.531, 22.902], [7.4, 0.778, 22.418], [0.798, 9.426, 20.597], [6.153, 4.28, 24.006], [9.835, 2.429, 19.223], [7.398, 4.28, 22.42], [8.555, 6.133, 20.706], [2.151, 0.781, 22.418], [9.929, 7.777, 22.616], [7.183, 7.829, 20.351], [7.061, 3.968, 15.723], [3.312, 6.013, 20.705], [7.094, 0.871, 20.263], [3.652, 4.31, 18.709], [4.679, 7.78, 22.616], [10.261, 9.526, 24.429], [1.946, 0.751, 20.367], [10.185, 4.737, 15.01], [4.74, 6.126, 19.027], [6.014, 9.623, 20.708], [8.875, 2.925, 14.674], [2.089, 7.648, 16.832], [1.458, 8.192, 14.76], [0.664, 0.278, 15.127], [1.342, 2.581, 17.31], [0.75, 2.613, 20.662], [5.28, 6.819, 14.427], [1.208, 6.018, 13.836], [10.56, 0.516, 16.334], [3.248, 5.201, 13.983], [6.574, 2.774, 16.16], [8.513, 7.867, 18.745], [3.529, 4.378, 16.123], [5.298, 7.222, 15.784], [7.32, 10.13, 16.817], [0.981, 3.476, 18.32], [9.842, 10.053, 16.959], [10.666, 1.883, 16.791], [4.985, 1.794, 13.11], [5.318, 5.164, 12.31], [4.454, 6.537, 16.678], [5.803, 0.487, 18.522], [5.302, 2.744, 16.786], [10.626, 5.358, 16.124], [7.437, 5.908, 16.58], [5.915, 2.768, 13.398], [8.907, 4.264, 18.955]]}, "run_times": ["melt and quench of 2 cells with the learned potential PET-MAD, 64 runs (171 atoms): 2,069 to 6,524 s each on 4 vCPUs (AMD EPYC, Intel Xeon).", "r²SCAN relaxation, 128 runs (171 atoms): 123 to 849 s each on 16 vCPUs (AMD EPYC, Intel Xeon).", "HSE06 single point, 4 runs (171 atoms): 473 to 707 s each on 16 vCPUs (AMD EPYC)."]}